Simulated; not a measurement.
{"material": "amorphous Dy₀.₈Al₀.₂O₁.₅ on GaN", "family": "amorphous insulators on GaN and silicon carbide", "design": {"channel": "GaN", "host": "Dy", "guest": "Al", "share": 0.2, "nitrogen": 0}, "what": "one periodic stack of amorphous Dy₀.₈Al₀.₂O₁.₅ and GaN(0001), with two interfaces", "formula": "Al9Dy35Ga120H18N120O75", "method": "Quenched from the melt with the learned potential PET-MAD, and partly relaxed in r²SCAN (our DFT code) with the channel's inner planes held. The barriers use this stack's line-up, HSE06 edges for the channel, and dielectric-dependent PBE0 edges for the vibrating glass. The channel is two mirrored halves, whose backs are capped with hydrogen and face each other across a gap.", "check_against_measurements": {"summary": "Barriers for holes were compared with 18 photoemission values from three groups, mostly of simple oxides on GaN. A change of insulator within one group's values was 0.63 eV off, against 1.03 eV for predicting no change, but among the metal oxides alone it was hardly better than predicting no change. Barriers for electrons failed the same check (1.6 eV off, no better than no change), and oxynitrides, the interface's own dipole and the other properties are unchecked.", "properties": {"barrier for holes": {"bar": "missed, with an error in a change of 0.63 eV, where 0.5 was allowed and predicting no change gives 1.03", "least_change_taken_as_resolved": "0.65 eV"}}, "failed": {"barrier for electrons": "an error in a change of 1.63 eV, against a bar of 0.50 and 1.60 for predicting no change"}}, "known_limit": "Against 12 measured cases on GaN and SiC, ten of this method's conduction edges were within about 0.8 eV, as often high as low. MgO's was about 3 eV too low, and that of an oxide of Al and Ti 1.5 eV too high. So a change in the barrier for electrons between insulators was no better than predicting none. Where our DFT code holds a lanthanide's 4f shell in the core, it uses pslibrary's PAW files with an added f projector. That projector was set by agreement with VASP, so a repeat in VASP isn't wholly independent.", "caveats": ["The learned potential treated Dy as Y. DFT has Dy with its 4f shell in the core, so the edges leave out any 4f levels.", "By our own rule, a cell is partly crystallised if its cations' strongest Bragg peak is over half a perfect crystal's. Glassy ones have 0.15 to 0.4 of it, and some lie between.", "The hybrid's gaps of these glasses can miss those of real films by about 2 eV either way. Silica's is 9.9 eV against a measured 8.9 (Afanas'ev and Stesmans, 2000), and MgO's barriers on GaN are 2.3 eV for holes and 0.1 for electrons, against a measured 1.2 and 2.8 (Supardan and colleagues, 2019)."], "quench_ps": 13.8, "partly_crystallised": false, "strongest_bragg_peak_of_the_cations": 0.201, "barriers_ev": {"electrons": 1.058, "holes": 1.522}, "r2scan_gap_at_one_k_point_ev": 2.323, "largest_force_left_ev_angstrom": 0.321, "structure_from_learned_potential": {"lattice_angstrom": [[9.567, 5.524, 0.0], [-9.567, 5.524, 0.0], [0.0, 0.0, 46.618]], "sites_fractional": [["Ga", 0.9966, 0.4972, 0.6019], ["Ga", 0.1699, 0.8409, 0.6008], ["Ga", 0.998, 0.0069, 0.5986], ["Ga", 0.1701, 0.3357, 0.6015], ["Ga", 0.3316, 0.6711, 0.6037], ["Ga", 0.3398, 0.1719, 0.6023], ["Ga", 0.5012, 0.504, 0.6034], ["Ga", 0.6644, 0.8349, 0.6018], ["Ga", 0.5013, 0.0058, 0.6014], ["Ga", 0.6696, 0.3372, 0.6043], ["Ga", 0.8331, 0.671, 0.6028], ["Ga", 0.8327, 0.1682, 0.6016], ["N", 0.1641, 0.6677, 0.5891], ["N", 0.3356, 0.0048, 0.5872], ["N", 0.1719, 0.1708, 0.5875], ["N", 0.3351, 0.5051, 0.5892], ["N", 0.4973, 0.8351, 0.5884], ["N", 0.5052, 0.3396, 0.5892], ["N", 0.6664, 0.6685, 0.5885], ["N", 0.8285, 0.0019, 0.5869], ["N", 0.6695, 0.1732, 0.5883], ["N", 0.8326, 0.5036, 0.5887], ["N", 0.9989, 0.8372, 0.5881], ["N", 0.0023, 0.3344, 0.5879], ["Ga", 0.1666, 0.6664, 0.5467], ["Ga", 0.3338, 0.0008, 0.5459], ["Ga", 0.1683, 0.1677, 0.5459], ["Ga", 0.3341, 0.5011, 0.5468], ["Ga", 0.4994, 0.8333, 0.5466], ["Ga", 0.5013, 0.3344, 0.5469], ["Ga", 0.6667, 0.6667, 0.5466], ["Ga", 0.8319, 0.0002, 0.5456], ["Ga", 0.6671, 0.168, 0.5465], ["Ga", 0.8326, 0.5002, 0.5467], ["Ga", 0.9994, 0.833, 0.5461], ["Ga", 0.0004, 0.3334, 0.5462], ["N", 0.0, 0.5, 0.5324], ["N", 0.1667, 0.8333, 0.5324], ["N", 0.0, 0.0, 0.5324], ["N", 0.1667, 0.3333, 0.5324], ["N", 0.3333, 0.6667, 0.5324], ["N", 0.3333, 0.1667, 0.5324], ["N", 0.5, 0.5, 0.5324], ["N", 0.6667, 0.8333, 0.5324], ["N", 0.5, 0.0, 0.5324], ["N", 0.6667, 0.3333, 0.5324], ["N", 0.8333, 0.6667, 0.5324], ["N", 0.8333, 0.1667, 0.5324], ["Ga", 0.0, 0.5, 0.4904], ["Ga", 0.1667, 0.8333, 0.4904], ["Ga", 0.0, 0.0, 0.4904], ["Ga", 0.1667, 0.3333, 0.4904], ["Ga", 0.3333, 0.6667, 0.4904], ["Ga", 0.3333, 0.1667, 0.4904], ["Ga", 0.5, 0.5, 0.4904], ["Ga", 0.6667, 0.8333, 0.4904], ["Ga", 0.5, 0.0, 0.4904], ["Ga", 0.6667, 0.3333, 0.4904], ["Ga", 0.8333, 0.6667, 0.4904], ["Ga", 0.8333, 0.1667, 0.4904], ["N", 0.1667, 0.6667, 0.4767], ["N", 0.3333, 1.0, 0.4767], ["N", 0.1667, 0.1667, 0.4767], ["N", 0.3333, 0.5, 0.4767], ["N", 0.5, 0.8333, 0.4767], ["N", 0.5, 0.3333, 0.4767], ["N", 0.6667, 0.6667, 0.4767], ["N", 0.8333, 1.0, 0.4767], ["N", 0.6667, 0.1667, 0.4767], ["N", 0.8333, 0.5, 0.4767], ["N", 0.0, 0.8333, 0.4767], ["N", 1.0, 0.3333, 0.4767], ["Ga", 0.1667, 0.6667, 0.4347], ["Ga", 0.3333, 1.0, 0.4347], ["Ga", 0.1667, 0.1667, 0.4347], ["Ga", 0.3333, 0.5, 0.4347], ["Ga", 0.5, 0.8333, 0.4347], ["Ga", 0.5, 0.3333, 0.4347], ["Ga", 0.6667, 0.6667, 0.4347], ["Ga", 0.8333, 1.0, 0.4347], ["Ga", 0.6667, 0.1667, 0.4347], ["Ga", 0.8333, 0.5, 0.4347], ["Ga", 0.0, 0.8333, 0.4347], ["Ga", 1.0, 0.3333, 0.4347], ["N", 0.0, 0.5, 0.421], ["N", 0.1667, 0.8333, 0.421], ["N", 0.0, 0.0, 0.421], ["N", 0.1667, 0.3333, 0.421], ["N", 0.3333, 0.6667, 0.421], ["N", 0.3333, 0.1667, 0.421], ["N", 0.5, 0.5, 0.421], ["N", 0.6667, 0.8333, 0.421], ["N", 0.5, 0.0, 0.421], ["N", 0.6667, 0.3333, 0.421], ["N", 0.8333, 0.6667, 0.421], ["N", 0.8333, 0.1667, 0.421], ["Ga", 0.0, 0.5, 0.379], ["Ga", 0.1667, 0.8333, 0.379], ["Ga", 0.0, 0.0, 0.379], ["Ga", 0.1667, 0.3333, 0.379], ["Ga", 0.3333, 0.6667, 0.379], ["Ga", 0.3333, 0.1667, 0.379], ["Ga", 0.5, 0.5, 0.379], ["Ga", 0.6667, 0.8333, 0.379], ["Ga", 0.5, 0.0, 0.379], ["Ga", 0.6667, 0.3333, 0.379], ["Ga", 0.8333, 0.6667, 0.379], ["Ga", 0.8333, 0.1667, 0.379], ["N", 0.1667, 0.6667, 0.3653], ["N", 0.3333, 1.0, 0.3653], ["N", 0.1667, 0.1667, 0.3653], ["N", 0.3333, 0.5, 0.3653], ["N", 0.5, 0.8333, 0.3653], ["N", 0.5, 0.3333, 0.3653], ["N", 0.6667, 0.6667, 0.3653], ["N", 0.8333, 1.0, 0.3653], ["N", 0.6667, 0.1667, 0.3653], ["N", 0.8333, 0.5, 0.3653], ["N", 0.0, 0.8333, 0.3653], ["N", 1.0, 0.3333, 0.3653], ["H", 0.3333, 1.0, 0.3434], ["H", 0.1667, 0.1667, 0.3434], ["H", 0.3333, 0.5, 0.3434], ["H", 0.5, 0.8333, 0.3434], ["H", 0.6667, 0.6667, 0.3434], ["H", 0.6667, 0.1667, 0.3434], ["H", 0.8333, 0.5, 0.3434], ["H", 0.0, 0.8333, 0.3434], ["H", 1.0, 0.3333, 0.3434], ["Ga", 0.9957, 0.4998, 0.0039], ["Ga", 0.1633, 0.8328, 0.0034], ["Ga", 0.0016, 0.0027, 0.9984], ["Ga", 0.1657, 0.3399, 0.9974], ["Ga", 0.3309, 0.6669, 0.0005], ["Ga", 0.3341, 0.1645, 0.0005], ["Ga", 0.4971, 0.4992, 0.9997], ["Ga", 0.6654, 0.8321, 0.9994], ["Ga", 0.5002, 0.0022, 0.0036], ["Ga", 0.6686, 0.3383, 0.9986], ["Ga", 0.8337, 0.6675, 0.0004], ["Ga", 0.839, 0.1712, 0.9992], ["N", 0.1662, 0.6661, 0.0151], ["N", 0.3322, 0.9997, 0.0159], ["N", 0.1673, 0.1716, 0.012], ["N", 0.3314, 0.5015, 0.0132], ["N", 0.4995, 0.8313, 0.0143], ["N", 0.5007, 0.3341, 0.0134], ["N", 0.665, 0.6662, 0.0131], ["N", 0.8331, 0.9999, 0.0128], ["N", 0.6704, 0.1719, 0.0128], ["N", 0.8287, 0.5011, 0.0153], ["N", 0.9974, 0.8362, 0.0141], ["N", 0.0006, 0.334, 0.0145], ["Ga", 0.1674, 0.6667, 0.0566], ["Ga", 0.3332, 0.0005, 0.0569], ["Ga", 0.1666, 0.1677, 0.0547], ["Ga", 0.3326, 0.4996, 0.0553], ["Ga", 0.5002, 0.8322, 0.056], ["Ga", 0.5006, 0.3335, 0.0553], ["Ga", 0.6663, 0.6665, 0.0553], ["Ga", 0.8336, 1.0, 0.055], ["Ga", 0.6685, 0.1688, 0.0554], ["Ga", 0.8318, 0.5, 0.0564], ["Ga", 0.9991, 0.834, 0.0559], ["Ga", 0.0005, 0.3326, 0.0559], ["N", 0.0, 0.5, 0.0694], ["N", 0.1667, 0.8333, 0.0694], ["N", 0.0, 0.0, 0.0694], ["N", 0.1667, 0.3333, 0.0694], ["N", 0.3333, 0.6667, 0.0694], ["N", 0.3333, 0.1667, 0.0694], ["N", 0.5, 0.5, 0.0694], ["N", 0.6667, 0.8333, 0.0694], ["N", 0.5, 0.0, 0.0694], ["N", 0.6667, 0.3333, 0.0694], ["N", 0.8333, 0.6667, 0.0694], ["N", 0.8333, 0.1667, 0.0694], ["Ga", 0.0, 0.5, 0.1114], ["Ga", 0.1667, 0.8333, 0.1114], ["Ga", 0.0, 0.0, 0.1114], ["Ga", 0.1667, 0.3333, 0.1114], ["Ga", 0.3333, 0.6667, 0.1114], ["Ga", 0.3333, 0.1667, 0.1114], ["Ga", 0.5, 0.5, 0.1114], ["Ga", 0.6667, 0.8333, 0.1114], ["Ga", 0.5, 0.0, 0.1114], ["Ga", 0.6667, 0.3333, 0.1114], ["Ga", 0.8333, 0.6667, 0.1114], ["Ga", 0.8333, 0.1667, 0.1114], ["N", 0.1667, 0.6667, 0.1252], ["N", 0.3333, 1.0, 0.1252], ["N", 0.1667, 0.1667, 0.1252], ["N", 0.3333, 0.5, 0.1252], ["N", 0.5, 0.8333, 0.1252], ["N", 0.5, 0.3333, 0.1252], ["N", 0.6667, 0.6667, 0.1252], ["N", 0.8333, 1.0, 0.1252], ["N", 0.6667, 0.1667, 0.1252], ["N", 0.8333, 0.5, 0.1252], ["N", 0.0, 0.8333, 0.1252], ["N", 1.0, 0.3333, 0.1252], ["Ga", 0.1667, 0.6667, 0.1671], ["Ga", 0.3333, 1.0, 0.1671], ["Ga", 0.1667, 0.1667, 0.1671], ["Ga", 0.3333, 0.5, 0.1671], ["Ga", 0.5, 0.8333, 0.1671], ["Ga", 0.5, 0.3333, 0.1671], ["Ga", 0.6667, 0.6667, 0.1671], ["Ga", 0.8333, 1.0, 0.1671], ["Ga", 0.6667, 0.1667, 0.1671], ["Ga", 0.8333, 0.5, 0.1671], ["Ga", 0.0, 0.8333, 0.1671], ["Ga", 1.0, 0.3333, 0.1671], ["N", 0.0, 0.5, 0.1809], ["N", 0.1667, 0.8333, 0.1809], ["N", 0.0, 0.0, 0.1809], ["N", 0.1667, 0.3333, 0.1809], ["N", 0.3333, 0.6667, 0.1809], ["N", 0.3333, 0.1667, 0.1809], ["N", 0.5, 0.5, 0.1809], ["N", 0.6667, 0.8333, 0.1809], ["N", 0.5, 0.0, 0.1809], ["N", 0.6667, 0.3333, 0.1809], ["N", 0.8333, 0.6667, 0.1809], ["N", 0.8333, 0.1667, 0.1809], ["Ga", 0.0, 0.5, 0.2228], ["Ga", 0.1667, 0.8333, 0.2228], ["Ga", 0.0, 0.0, 0.2228], ["Ga", 0.1667, 0.3333, 0.2228], ["Ga", 0.3333, 0.6667, 0.2228], ["Ga", 0.3333, 0.1667, 0.2228], ["Ga", 0.5, 0.5, 0.2228], ["Ga", 0.6667, 0.8333, 0.2228], ["Ga", 0.5, 0.0, 0.2228], ["Ga", 0.6667, 0.3333, 0.2228], ["Ga", 0.8333, 0.6667, 0.2228], ["Ga", 0.8333, 0.1667, 0.2228], ["N", 0.1667, 0.6667, 0.2366], ["N", 0.3333, 1.0, 0.2366], ["N", 0.1667, 0.1667, 0.2366], ["N", 0.3333, 0.5, 0.2366], ["N", 0.5, 0.8333, 0.2366], ["N", 0.5, 0.3333, 0.2366], ["N", 0.6667, 0.6667, 0.2366], ["N", 0.8333, 1.0, 0.2366], ["N", 0.6667, 0.1667, 0.2366], ["N", 0.8333, 0.5, 0.2366], ["N", 0.0, 0.8333, 0.2366], ["N", 1.0, 0.3333, 0.2366], ["H", 0.3333, 1.0, 0.2585], ["H", 0.1667, 0.1667, 0.2585], ["H", 0.3333, 0.5, 0.2585], ["H", 0.5, 0.8333, 0.2585], ["H", 0.6667, 0.6667, 0.2585], ["H", 0.6667, 0.1667, 0.2585], ["H", 0.8333, 0.5, 0.2585], ["H", 0.0, 0.8333, 0.2585], ["H", 1.0, 0.3333, 0.2585], ["Al", 0.6259, 0.7858, 0.7162], ["O", 0.0136, 0.8755, 0.9011], ["Dy", 0.4787, 0.3174, 0.7952], ["Dy", 0.5167, 0.9571, 0.777], ["O", 0.6055, 0.709, 0.8514], ["O", 0.9688, 0.4797, 0.6414], ["Dy", 0.4942, 0.1508, 0.6731], ["Dy", 0.6435, 0.5498, 0.8717], ["Dy", 0.2884, 0.2466, 0.7251], ["O", 0.2422, 0.0608, 0.85], ["O", 0.3217, 0.9052, 0.9174], ["O", 0.0645, 0.3635, 0.8958], ["O", 0.3295, 0.6734, 0.644], ["O", 0.9597, 0.8448, 0.8058], ["Dy", 0.8705, 0.1496, 0.7145], ["O", 0.2356, 0.1969, 0.9151], ["Dy", 0.0245, 0.5988, 0.8625], ["O", 0.4166, 0.7132, 0.7985], ["O", 0.3027, 0.8506, 0.7681], ["O", 0.4723, 0.4859, 0.9606], ["O", 0.4975, 0.5037, 0.6437], ["O", 0.6836, 0.3393, 0.6454], ["O", 0.1685, 0.8566, 0.64], ["O", 0.8453, 0.6644, 0.9607], ["O", 0.2404, 0.6473, 0.8951], ["O", 0.6442, 0.1804, 0.7649], ["Dy", 0.4307, 0.5976, 0.761], ["O", 0.1704, 0.7972, 0.8405], ["Dy", 0.6709, 0.0107, 0.9381], ["O", 0.4464, 0.964, 0.7002], ["O", 0.0048, 0.8357, 0.6869], ["Dy", 0.482, 0.3241, 0.936], ["O", 0.9095, 0.0145, 0.8511], ["Dy", 0.6929, 0.9258, 0.8675], ["O", 0.1715, 0.5089, 0.767], ["Dy", 0.1075, 0.5174, 0.9327], ["Dy", 0.479, 0.6376, 0.9294], ["O", 0.8328, 0.6767, 0.6432], ["Dy", 0.2574, 0.8988, 0.7243], ["O", 0.5296, 0.8408, 0.9054], ["Dy", 0.0997, 0.019, 0.7775], ["O", 0.7219, 0.7001, 0.7067], ["O", 0.5413, 0.3109, 0.8894], ["Al", 0.0107, 0.2082, 0.6574], ["O", 0.493, 0.9798, 0.9644], ["Al", 0.3737, 0.8277, 0.8915], ["O", 0.7185, 0.9424, 0.6973], ["O", 0.592, 0.8187, 0.7513], ["O", 0.5298, 0.3455, 0.7053], ["Al", 0.1302, 0.3344, 0.7784], ["O", 0.321, 0.6827, 0.9585], ["O", 0.664, 0.8361, 0.641], ["Al", 0.8435, 0.5164, 0.9452], ["Al", 0.3333, 0.848, 0.9517], ["Al", 0.3218, 0.9623, 0.8401], ["O", 0.8559, 0.6497, 0.8538], ["Dy", 0.4094, 0.5513, 0.8281], ["O", 0.353, 0.1731, 0.6416], ["Dy", 0.3212, 0.2605, 0.8719], ["O", 0.0126, 0.0026, 0.958], ["O", 0.4541, 0.07, 0.8155], ["O", 0.3535, 0.1491, 0.962], ["O", 0.8209, 0.524, 0.7606], ["O", 0.4662, 0.6867, 0.6987], ["Al", 0.8385, 0.3273, 0.6618], ["Dy", 0.8092, 0.619, 0.8033], ["Dy", 0.1003, 0.4837, 0.7209], ["O", 0.203, 0.339, 0.852], ["O", 0.3045, 0.3917, 0.79], ["Dy", 0.9768, 0.229, 0.8478], ["O", 0.5794, 0.549, 0.786], ["Dy", 0.0313, 0.1861, 0.93], ["O", 0.7533, 0.1541, 0.8578], ["O", 0.2844, 0.0858, 0.6998], ["O", 0.9693, 0.4997, 0.9655], ["Dy", 0.0093, 0.8896, 0.8526], ["O", 0.4791, 0.3961, 0.8394], ["O", 0.4425, 0.9496, 0.8636], ["O", 0.9881, 0.2757, 0.8027], ["O", 0.1483, 0.3656, 0.9583], ["O", 0.0632, 0.8788, 0.7461], ["O", 0.1709, 0.3294, 0.6418], ["Dy", 0.8361, 0.8724, 0.6684], ["O", 0.3234, 0.1634, 0.7647], ["Dy", 0.84, 0.8183, 0.9307], ["O", 0.9079, 0.331, 0.7416], ["Dy", 0.1845, 0.9896, 0.9317], ["O", 0.8412, 0.5128, 0.6949], ["Dy", 0.8469, 0.3525, 0.7867], ["O", 0.9902, 0.0385, 0.6376], ["O", 0.9255, 0.5341, 0.9114], ["Dy", 0.3346, 0.5084, 0.668], ["Dy", 0.0302, 0.6741, 0.6641], ["O", 0.121, 0.6825, 0.7095], ["O", 0.6874, 0.3627, 0.8165], ["O", 0.6616, 0.6331, 0.9135], ["O", 0.2752, 0.4349, 0.7161], ["Al", 0.2249, 0.4825, 0.8763], ["Dy", 0.5993, 0.21, 0.8512], ["O", 0.8233, 0.0027, 0.9092], ["Dy", 0.1582, 0.0283, 0.662], ["O", 0.8535, 0.1906, 0.6415], ["Dy", 0.6618, 0.509, 0.6707], ["O", 0.0808, 0.1905, 0.7542], ["O", 0.1794, 0.8349, 0.9644], ["O", 0.3834, 0.4983, 0.891], ["O", 0.6812, 0.3691, 0.9578], ["O", 0.994, 0.3326, 0.6843], ["O", 0.8531, 0.1667, 0.9597], ["O", 0.2102, 0.5645, 0.8434], ["O", 0.5108, 0.0205, 0.6402], ["O", 0.9724, 0.5455, 0.8145], ["Dy", 0.9056, 0.6943, 0.7252], ["O", 0.7237, 0.2195, 0.6917], ["Dy", 0.5078, 0.8616, 0.667], ["Dy", 0.7061, 0.3371, 0.7274], ["Dy", 0.1958, 0.6707, 0.8001], ["O", 0.6612, 0.8273, 0.959], ["O", 0.0139, 0.108, 0.688]]}, "structure_after_r2scan": {"lattice_angstrom": [[9.567, 5.524, 0.0], [-9.567, 5.524, 0.0], [0.0, 0.0, 46.618]], "sites_fractional": [["Ga", 0.9976, 0.4939, 0.6018], ["Ga", 0.1709, 0.8375, 0.6002], ["Ga", 0.999, 0.0045, 0.5991], ["Ga", 0.1706, 0.3332, 0.6011], ["Ga", 0.3332, 0.6682, 0.6045], ["Ga", 0.3424, 0.17, 0.6022], ["Ga", 0.503, 0.5013, 0.6031], ["Ga", 0.6653, 0.8327, 0.602], ["Ga", 0.5006, 0.0007, 0.6028], ["Ga", 0.6708, 0.3328, 0.604], ["Ga", 0.8352, 0.6674, 0.6024], ["Ga", 0.8348, 0.1665, 0.6024], ["N", 0.1659, 0.6647, 0.5892], ["N", 0.3377, 0.0026, 0.5873], ["N", 0.1729, 0.1678, 0.5878], ["N", 0.3365, 0.5031, 0.5893], ["N", 0.498, 0.8324, 0.5888], ["N", 0.5071, 0.3372, 0.5889], ["N", 0.6684, 0.667, 0.5886], ["N", 0.8303, 0.0003, 0.5874], ["N", 0.6691, 0.1676, 0.589], ["N", 0.8335, 0.4999, 0.5885], ["N", 0.0002, 0.8355, 0.588], ["N", 0.0027, 0.3314, 0.5877], ["Ga", 0.1669, 0.6659, 0.5468], ["Ga", 0.3345, 0.0009, 0.546], ["Ga", 0.1683, 0.1672, 0.546], ["Ga", 0.3343, 0.5012, 0.5468], ["Ga", 0.4993, 0.8331, 0.5468], ["Ga", 0.5016, 0.3342, 0.5468], ["Ga", 0.6669, 0.6666, 0.5466], ["Ga", 0.8321, 0.0002, 0.5459], ["Ga", 0.6669, 0.167, 0.5468], ["Ga", 0.8328, 0.4997, 0.5466], ["Ga", 0.9995, 0.8331, 0.5461], ["Ga", 0.0002, 0.3329, 0.5461], ["N", 0.0, 0.5, 0.5324], ["N", 0.1667, 0.8333, 0.5324], ["N", 0.0, 0.0, 0.5324], ["N", 0.1667, 0.3333, 0.5324], ["N", 0.3333, 0.6667, 0.5324], ["N", 0.3333, 0.1667, 0.5324], ["N", 0.5, 0.5, 0.5324], ["N", 0.6667, 0.8333, 0.5324], ["N", 0.5, 0.0, 0.5324], ["N", 0.6667, 0.3333, 0.5324], ["N", 0.8333, 0.6667, 0.5324], ["N", 0.8333, 0.1667, 0.5324], ["Ga", 0.0, 0.5, 0.4904], ["Ga", 0.1667, 0.8333, 0.4904], ["Ga", 0.0, 0.0, 0.4904], ["Ga", 0.1667, 0.3333, 0.4904], ["Ga", 0.3333, 0.6667, 0.4904], ["Ga", 0.3333, 0.1667, 0.4904], ["Ga", 0.5, 0.5, 0.4904], ["Ga", 0.6667, 0.8333, 0.4904], ["Ga", 0.5, 0.0, 0.4904], ["Ga", 0.6667, 0.3333, 0.4904], ["Ga", 0.8333, 0.6667, 0.4904], ["Ga", 0.8333, 0.1667, 0.4904], ["N", 0.1667, 0.6667, 0.4767], ["N", 0.3333, 1.0, 0.4767], ["N", 0.1667, 0.1667, 0.4767], ["N", 0.3333, 0.5, 0.4767], ["N", 0.5, 0.8333, 0.4767], ["N", 0.5, 0.3333, 0.4767], ["N", 0.6667, 0.6667, 0.4767], ["N", 0.8333, 1.0, 0.4767], ["N", 0.6667, 0.1667, 0.4767], ["N", 0.8333, 0.5, 0.4767], ["N", 0.0, 0.8333, 0.4767], ["N", 1.0, 0.3333, 0.4767], ["Ga", 0.1667, 0.6667, 0.4347], ["Ga", 0.3333, 1.0, 0.4347], ["Ga", 0.1667, 0.1667, 0.4347], ["Ga", 0.3333, 0.5, 0.4347], ["Ga", 0.5, 0.8333, 0.4347], ["Ga", 0.5, 0.3333, 0.4347], ["Ga", 0.6667, 0.6667, 0.4347], ["Ga", 0.8333, 1.0, 0.4347], ["Ga", 0.6667, 0.1667, 0.4347], ["Ga", 0.8333, 0.5, 0.4347], ["Ga", 0.0, 0.8333, 0.4347], ["Ga", 1.0, 0.3333, 0.4347], ["N", 0.0, 0.5, 0.421], ["N", 0.1667, 0.8333, 0.421], ["N", 0.0, 0.0, 0.421], ["N", 0.1667, 0.3333, 0.421], ["N", 0.3333, 0.6667, 0.421], ["N", 0.3333, 0.1667, 0.421], ["N", 0.5, 0.5, 0.421], ["N", 0.6667, 0.8333, 0.421], ["N", 0.5, 0.0, 0.421], ["N", 0.6667, 0.3333, 0.421], ["N", 0.8333, 0.6667, 0.421], ["N", 0.8333, 0.1667, 0.421], ["Ga", 0.0, 0.5, 0.379], ["Ga", 0.1667, 0.8333, 0.379], ["Ga", 0.0, 0.0, 0.379], ["Ga", 0.1667, 0.3333, 0.379], ["Ga", 0.3333, 0.6667, 0.379], ["Ga", 0.3333, 0.1667, 0.379], ["Ga", 0.5, 0.5, 0.379], ["Ga", 0.6667, 0.8333, 0.379], ["Ga", 0.5, 0.0, 0.379], ["Ga", 0.6667, 0.3333, 0.379], ["Ga", 0.8333, 0.6667, 0.379], ["Ga", 0.8333, 0.1667, 0.379], ["N", 0.1667, 0.6667, 0.3653], ["N", 0.3333, 1.0, 0.3653], ["N", 0.1667, 0.1667, 0.3653], ["N", 0.3333, 0.5, 0.3653], ["N", 0.5, 0.8333, 0.3653], ["N", 0.5, 0.3333, 0.3653], ["N", 0.6667, 0.6667, 0.3653], ["N", 0.8333, 1.0, 0.3653], ["N", 0.6667, 0.1667, 0.3653], ["N", 0.8333, 0.5, 0.3653], ["N", 0.0, 0.8333, 0.3653], ["N", 1.0, 0.3333, 0.3653], ["H", 0.3333, 1.0, 0.3434], ["H", 0.1667, 0.1667, 0.3434], ["H", 0.3333, 0.5, 0.3434], ["H", 0.5, 0.8333, 0.3434], ["H", 0.6667, 0.6667, 0.3434], ["H", 0.6667, 0.1667, 0.3434], ["H", 0.8333, 0.5, 0.3434], ["H", 0.0, 0.8333, 0.3434], ["H", 1.0, 0.3333, 0.3434], ["Ga", 0.9947, 0.4982, 0.0036], ["Ga", 0.162, 0.8322, 0.0015], ["Ga", 0.0019, 0.0011, 0.9975], ["Ga", 0.1653, 0.3389, 0.9972], ["Ga", 0.33, 0.6663, 0.0002], ["Ga", 0.3317, 0.1612, 0.9988], ["Ga", 0.4956, 0.4975, 0.9991], ["Ga", 0.6635, 0.831, 0.9994], ["Ga", 0.499, 0.001, 0.0026], ["Ga", 0.6668, 0.3362, 0.9979], ["Ga", 0.8323, 0.6641, 0.0004], ["Ga", 0.8384, 0.1694, 0.9989], ["N", 0.165, 0.666, 0.0145], ["N", 0.331, 0.9981, 0.0151], ["N", 0.1667, 0.1702, 0.0115], ["N", 0.3309, 0.5011, 0.013], ["N", 0.4983, 0.831, 0.0141], ["N", 0.4986, 0.3315, 0.0126], ["N", 0.664, 0.6647, 0.0128], ["N", 0.8333, 0.9983, 0.0125], ["N", 0.6694, 0.1702, 0.0123], ["N", 0.8272, 0.4982, 0.0152], ["N", 0.9968, 0.8344, 0.0136], ["N", 0.0003, 0.3327, 0.0143], ["Ga", 0.1672, 0.667, 0.0561], ["Ga", 0.3329, 0.0003, 0.0562], ["Ga", 0.1666, 0.1675, 0.0543], ["Ga", 0.3325, 0.4997, 0.0552], ["Ga", 0.4999, 0.8324, 0.0558], ["Ga", 0.5001, 0.333, 0.0548], ["Ga", 0.6661, 0.6663, 0.0551], ["Ga", 0.8338, 0.9997, 0.0548], ["Ga", 0.6681, 0.1685, 0.0551], ["Ga", 0.8315, 0.4995, 0.0563], ["Ga", 0.9993, 0.834, 0.0555], ["Ga", 0.0005, 0.3324, 0.0557], ["N", 0.0, 0.5, 0.0694], ["N", 0.1667, 0.8333, 0.0694], ["N", 0.0, 0.0, 0.0694], ["N", 0.1667, 0.3333, 0.0694], ["N", 0.3333, 0.6667, 0.0694], ["N", 0.3333, 0.1667, 0.0694], ["N", 0.5, 0.5, 0.0694], ["N", 0.6667, 0.8333, 0.0694], ["N", 0.5, 0.0, 0.0694], ["N", 0.6667, 0.3333, 0.0694], ["N", 0.8333, 0.6667, 0.0694], ["N", 0.8333, 0.1667, 0.0694], ["Ga", 0.0, 0.5, 0.1114], ["Ga", 0.1667, 0.8333, 0.1114], ["Ga", 0.0, 0.0, 0.1114], ["Ga", 0.1667, 0.3333, 0.1114], ["Ga", 0.3333, 0.6667, 0.1114], ["Ga", 0.3333, 0.1667, 0.1114], ["Ga", 0.5, 0.5, 0.1114], ["Ga", 0.6667, 0.8333, 0.1114], ["Ga", 0.5, 0.0, 0.1114], ["Ga", 0.6667, 0.3333, 0.1114], ["Ga", 0.8333, 0.6667, 0.1114], ["Ga", 0.8333, 0.1667, 0.1114], ["N", 0.1667, 0.6667, 0.1252], ["N", 0.3333, 1.0, 0.1252], ["N", 0.1667, 0.1667, 0.1252], ["N", 0.3333, 0.5, 0.1252], ["N", 0.5, 0.8333, 0.1252], ["N", 0.5, 0.3333, 0.1252], ["N", 0.6667, 0.6667, 0.1252], ["N", 0.8333, 1.0, 0.1252], ["N", 0.6667, 0.1667, 0.1252], ["N", 0.8333, 0.5, 0.1252], ["N", 0.0, 0.8333, 0.1252], ["N", 1.0, 0.3333, 0.1252], ["Ga", 0.1667, 0.6667, 0.1671], ["Ga", 0.3333, 1.0, 0.1671], ["Ga", 0.1667, 0.1667, 0.1671], ["Ga", 0.3333, 0.5, 0.1671], ["Ga", 0.5, 0.8333, 0.1671], ["Ga", 0.5, 0.3333, 0.1671], ["Ga", 0.6667, 0.6667, 0.1671], ["Ga", 0.8333, 1.0, 0.1671], ["Ga", 0.6667, 0.1667, 0.1671], ["Ga", 0.8333, 0.5, 0.1671], ["Ga", 0.0, 0.8333, 0.1671], ["Ga", 1.0, 0.3333, 0.1671], ["N", 0.0, 0.5, 0.1809], ["N", 0.1667, 0.8333, 0.1809], ["N", 0.0, 0.0, 0.1809], ["N", 0.1667, 0.3333, 0.1809], ["N", 0.3333, 0.6667, 0.1809], ["N", 0.3333, 0.1667, 0.1809], ["N", 0.5, 0.5, 0.1809], ["N", 0.6667, 0.8333, 0.1809], ["N", 0.5, 0.0, 0.1809], ["N", 0.6667, 0.3333, 0.1809], ["N", 0.8333, 0.6667, 0.1809], ["N", 0.8333, 0.1667, 0.1809], ["Ga", 0.0, 0.5, 0.2228], ["Ga", 0.1667, 0.8333, 0.2228], ["Ga", 0.0, 0.0, 0.2228], ["Ga", 0.1667, 0.3333, 0.2228], ["Ga", 0.3333, 0.6667, 0.2228], ["Ga", 0.3333, 0.1667, 0.2228], ["Ga", 0.5, 0.5, 0.2228], ["Ga", 0.6667, 0.8333, 0.2228], ["Ga", 0.5, 0.0, 0.2228], ["Ga", 0.6667, 0.3333, 0.2228], ["Ga", 0.8333, 0.6667, 0.2228], ["Ga", 0.8333, 0.1667, 0.2228], ["N", 0.1667, 0.6667, 0.2366], ["N", 0.3333, 1.0, 0.2366], ["N", 0.1667, 0.1667, 0.2366], ["N", 0.3333, 0.5, 0.2366], ["N", 0.5, 0.8333, 0.2366], ["N", 0.5, 0.3333, 0.2366], ["N", 0.6667, 0.6667, 0.2366], ["N", 0.8333, 1.0, 0.2366], ["N", 0.6667, 0.1667, 0.2366], ["N", 0.8333, 0.5, 0.2366], ["N", 0.0, 0.8333, 0.2366], ["N", 1.0, 0.3333, 0.2366], ["H", 0.3333, 1.0, 0.2585], ["H", 0.1667, 0.1667, 0.2585], ["H", 0.3333, 0.5, 0.2585], ["H", 0.5, 0.8333, 0.2585], ["H", 0.6667, 0.6667, 0.2585], ["H", 0.6667, 0.1667, 0.2585], ["H", 0.8333, 0.5, 0.2585], ["H", 0.0, 0.8333, 0.2585], ["H", 1.0, 0.3333, 0.2585], ["Al", 0.6365, 0.7564, 0.7149], ["O", 0.9808, 0.8365, 0.9024], ["Dy", 0.4538, 0.2814, 0.7951], ["Dy", 0.5169, 0.9239, 0.7561], ["O", 0.6052, 0.6982, 0.8499], ["O", 0.9729, 0.4746, 0.641], ["Dy", 0.4996, 0.1467, 0.6739], ["Dy", 0.6316, 0.5365, 0.8733], ["Dy", 0.2353, 0.2069, 0.7242], ["O", 0.2068, 0.0043, 0.8708], ["O", 0.3194, 0.8898, 0.9153], ["O", 0.0636, 0.3565, 0.8944], ["O", 0.336, 0.6675, 0.6451], ["O", 0.9436, 0.8108, 0.8062], ["Dy", 0.8784, 0.1393, 0.7152], ["O", 0.2315, 0.1935, 0.9134], ["Dy", 0.0156, 0.5743, 0.8619], ["O", 0.4029, 0.6696, 0.7945], ["O", 0.3004, 0.8358, 0.7687], ["O", 0.4685, 0.4833, 0.9599], ["O", 0.502, 0.497, 0.6431], ["O", 0.6845, 0.327, 0.6449], ["O", 0.1716, 0.8494, 0.6393], ["O", 0.8405, 0.6544, 0.9608], ["O", 0.2623, 0.6322, 0.8969], ["O", 0.6452, 0.1497, 0.7615], ["Dy", 0.4269, 0.557, 0.76], ["O", 0.1545, 0.7798, 0.8405], ["Dy", 0.6707, 0.0094, 0.9374], ["O", 0.4548, 0.939, 0.7117], ["O", 0.0133, 0.8287, 0.6867], ["Dy", 0.4712, 0.3178, 0.9354], ["O", 0.9096, 0.9983, 0.85], ["Dy", 0.6935, 0.9156, 0.867], ["O", 0.1519, 0.4811, 0.7683], ["Dy", 0.107, 0.5103, 0.9327], ["Dy", 0.4682, 0.6296, 0.9282], ["O", 0.8403, 0.6707, 0.6427], ["Dy", 0.2423, 0.899, 0.7284], ["O", 0.5381, 0.8383, 0.9042], ["Dy", 0.0688, 0.9917, 0.7796], ["O", 0.7308, 0.6754, 0.7033], ["O", 0.538, 0.2984, 0.8888], ["Al", 0.0176, 0.2047, 0.6581], ["O", 0.4905, 0.9779, 0.9632], ["Al", 0.3796, 0.8148, 0.8906], ["O", 0.7299, 0.9231, 0.6988], ["O", 0.5981, 0.7767, 0.7496], ["O", 0.5466, 0.3347, 0.7022], ["Al", 0.1181, 0.3111, 0.779], ["O", 0.3181, 0.6805, 0.9584], ["O", 0.6665, 0.8329, 0.6412], ["Al", 0.8409, 0.5079, 0.9448], ["Al", 0.3299, 0.8454, 0.9509], ["Al", 0.2953, 0.9476, 0.848], ["O", 0.84, 0.6132, 0.8532], ["Dy", 0.4077, 0.5365, 0.8283], ["O", 0.3615, 0.1689, 0.6414], ["Dy", 0.3201, 0.2364, 0.8696], ["O", 0.0129, 0.9981, 0.9569], ["O", 0.3863, 0.1059, 0.8284], ["O", 0.3434, 0.1414, 0.9601], ["O", 0.8274, 0.505, 0.7598], ["O", 0.4795, 0.6691, 0.6963], ["Al", 0.8452, 0.3273, 0.6639], ["Dy", 0.7931, 0.5825, 0.8038], ["Dy", 0.099, 0.4753, 0.7227], ["O", 0.2038, 0.3235, 0.851], ["O", 0.2907, 0.355, 0.788], ["Dy", 0.9736, 0.212, 0.8497], ["O", 0.5721, 0.5097, 0.7822], ["Dy", 0.0313, 0.1789, 0.9302], ["O", 0.7458, 0.1361, 0.8552], ["O", 0.2946, 0.0762, 0.6988], ["O", 0.9667, 0.4927, 0.9652], ["Dy", 0.9844, 0.8531, 0.8554], ["O", 0.4856, 0.3911, 0.8379], ["O", 0.4352, 0.9275, 0.8605], ["O", 0.9801, 0.2448, 0.8037], ["O", 0.1492, 0.3627, 0.9578], ["O", 0.0376, 0.8661, 0.7454], ["O", 0.1739, 0.3238, 0.6411], ["Dy", 0.8404, 0.8538, 0.6672], ["O", 0.2882, 0.1167, 0.7619], ["Dy", 0.829, 0.8102, 0.9334], ["O", 0.9055, 0.3147, 0.7409], ["Dy", 0.1766, 0.9765, 0.925], ["O", 0.8518, 0.4887, 0.6922], ["Dy", 0.8444, 0.3259, 0.7872], ["O", 0.9921, 0.0315, 0.6389], ["O", 0.9246, 0.521, 0.9109], ["Dy", 0.3386, 0.4967, 0.668], ["Dy", 0.0425, 0.6682, 0.6647], ["O", 0.1189, 0.6773, 0.7117], ["O", 0.6721, 0.3263, 0.8122], ["O", 0.6544, 0.6318, 0.9136], ["O", 0.2737, 0.4206, 0.7176], ["Al", 0.2295, 0.467, 0.8766], ["Dy", 0.5943, 0.2023, 0.8512], ["O", 0.8263, 0.0031, 0.9082], ["Dy", 0.1654, 0.0207, 0.6613], ["O", 0.8609, 0.1888, 0.6421], ["Dy", 0.6663, 0.4951, 0.6697], ["O", 0.0533, 0.1656, 0.7532], ["O", 0.176, 0.835, 0.9624], ["O", 0.3902, 0.4797, 0.8895], ["O", 0.6753, 0.3631, 0.957], ["O", 0.9984, 0.3246, 0.685], ["O", 0.8529, 0.161, 0.9595], ["O", 0.2167, 0.5567, 0.844], ["O", 0.5019, 0.0011, 0.642], ["O", 0.9656, 0.5151, 0.8154], ["Dy", 0.9066, 0.6695, 0.7252], ["O", 0.7227, 0.1995, 0.6915], ["Dy", 0.5179, 0.8541, 0.6696], ["Dy", 0.7058, 0.3182, 0.7281], ["Dy", 0.1998, 0.658, 0.8009], ["O", 0.6538, 0.8257, 0.9589], ["O", 0.0464, 0.1195, 0.6898]]}, "definitions": "The barrier for holes is the channel's valence edge less the insulator's, and that for electrons is the insulator's conduction edge less the channel's. By our own rule, the glass's valence edge passes over one filled level for every 20 anions, which in oxides usually puts it 0.2 to 0.7 eV under the highest, and with nitrogen can put it further. Its conduction edge passes over up to as many empty levels that are spread over fewer than ten atoms.", "run_times": ["r²SCAN and HSE06 on the channel's crystal in our DFT code (4 atoms): 11 s on 16 vCPUs (Intel Xeon).", "melt, quench and vibrations of the glass with PET-MAD, 6 runs (100 atoms): 2,158 to 2,478 s each on 4 vCPUs (AMD EPYC).", "r²SCAN relaxation of the glass in our DFT code, 6 runs (100 atoms): 211 to 619 s each on 16 vCPUs (AMD EPYC).", "levels of the glass in our DFT code, once with HSE06 and twice with dielectric-dependent PBE0, 6 runs (100 atoms): 226 to 355 s each on 16 vCPUs (AMD EPYC, Intel Xeon).", "melt and quench of the insulator on the channel with PET-MAD, 10 runs (287 atoms): 733 to 1,609 s each on 16 vCPUs (AMD EPYC, Intel Xeon).", "r²SCAN relaxation of the stack in our DFT code, 10 runs (377 atoms): 298 to 731 s each on 16 vCPUs (AMD EPYC, Intel Xeon)."]}